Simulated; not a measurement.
{"formula": "EuSn2Br6", "space_group": "R-3m", "property": "orbital make-up of the electronic states", "method": {"name": "r²SCAN+rVV10, with Löwdin's projections of the states", "program": "our DFT code", "known_error": "In our tests on 61 crystals, our DFT code and VASP agreed within 0.05 eV on a centre and 1 point on a share nine times in ten, but another choice of orbitals often changes a share by 10 to 60% of itself, and typically moves a centre by 0.1 eV, or by 0.3 for an early metal's d and 0.7 for a metal's p."}, "notes": ["Our DFT code projects the states on free atoms' orbitals, made orthogonal by Löwdin's method, and our own script averages over energy, so counts and shares are approximate.", "A shell's centre is the mean energy of the middle 80% of its filled states, over all its element's atoms, and its marks are the means around their 10% and 90% points. Its count includes its share of the bonds, so a formally empty shell has one too.", "Energies are from the Fermi level, and states are counted down to −12 eV, or −17 for Eu 5d, Sn 5s, Sn 5p and Br 4p. A shell may have gaps between its marks, so its centre is a mean and needn't be a level. Weight in a distant band can pull a mark far out, and the centre too.", "Densities of states are of both spins, and are converged to about 5%, except beside narrow peaks and in dips. Those at the Fermi level are averaged over about 0.1 eV, so beside a steep edge they take in its tail.", "Most metals' empty p shells aren't projected on, so their neighbours' counts and shares take in part of that weight.", "The d shell of Eu is wide enough to take in part of the neighbours' states, so its weight in the filled states and at the Fermi level can be too high.", "These states are calculated without spin–orbit coupling, which would split Br 4p, Eu 4f and Sn 5p.", "The remaining notes are on the crystal's structure and ground state.", "r²SCAN can make the volume of a compound of divalent Eu 5% too small."], "caution": "The crystal's structure or ground state is in some doubt; see the notes after the results.", "structure": {"cell": {"a": 4.368, "c": 55.989}, "sites": [["Eu", "3a", 0, 0, 0], ["Sn", "6c", 0, 0, 0.4446], ["Br", "6c", 0, 0, 0.0821], ["Br", "6c", 0, 0, 0.193], ["Br", "6c", 0, 0, 0.3044]], "relaxed_in": "r²SCAN+rVV10", "starting_structure": "a calculated one, made by putting other elements into a structure from the Materials Project or the Crystallography Open Database and relaxing it with the learned potential PET-OMat"}, "values": {"filled_shells": {"Eu 5d": {"electrons_per_atom": 1.2, "centre_eV": null, "lower_mark_eV": null, "upper_mark_eV": -4.2}, "Eu 4f": {"electrons_per_atom": 7.0, "centre_eV": -0.14, "lower_mark_eV": -0.2, "upper_mark_eV": -0.1}, "Sn 5s": {"electrons_per_atom": 2.0, "centre_eV": -7.1, "lower_mark_eV": -8.7, "upper_mark_eV": -2.5}, "Sn 5p": {"electrons_per_atom": 1.4, "centre_eV": null, "lower_mark_eV": null, "upper_mark_eV": -4.5}, "Br 4p": {"electrons_per_atom": 5.3, "centre_eV": -4.55, "lower_mark_eV": -5.9, "upper_mark_eV": -3.3}}, "states_at_the_fermi_level_per_eV_per_atom": null, "mean_states_per_eV_per_atom_in_ranges_from_the_fermi_level": {"−1.5 to 0 eV": 0.52, "−0.3 to 0 eV": 2.59, "0 to 0.3 eV": null, "0 to 1.5 eV": 0.28}, "shares_at_the_fermi_level_percent": {"Eu 4f": 97, "Br 4p": 1, "Sn 5p": 1}, "states_at_the_fermi_level_per_eV_per_atom_of_its_element": null}, "ground_state": {"method": "r²SCAN+rVV10", "program": "our DFT code", "energy_above_hull_meV_per_atom": 58, "magnetic_order": "ferromagnetic", "kind_of_order_is_decided_in_this_method": false}, "notes_on_the_results": {"notes": ["Part of Eu 5d lies far down, among the s bands, which pull its lower mark down to −16.6 eV, and can pull its centre too, which comes out at −6.54 eV, so neither is given as a value.", "Part of Sn 5p lies far down, among the s bands, which pull its lower mark down to −15.3 eV, and can pull its centre too, which comes out at −6.16 eV, so neither is given as a value.", "No value is given for the states at the Fermi level, since the states vary too steeply with energy there for an average to describe them.", "No value is given for the mean density of states from 0 to 0.3 eV, since the k-mesh may be too coarse for it.", "Within 1.5 eV of the Fermi level the density of states, per eV and atom and averaged over about 0.1 eV, is highest (3.60) at −0.15 eV. It stays above half of that from −0.23 to −0.03 eV. Unaveraged, it is under 0.002, as in a gap or a very light band, from about −2.18 to −0.23 eV.", "The remaining notes are on the crystal's structure and ground state.", "The magnetic order is undecided, since the lowest states are too close to rank with confidence.", "r²SCAN puts europium's filled 4f states too high, which often closes a gap, and then makes its magnetic order unreliable. In that functional the crystal's electrons nearly fill whole bands, so the real one may well be a semiconductor.", "r²SCAN+rVV10 can choose the wrong magnetic order in a metal."]}, "run_times": {"this_property": ["Our DFT code, r²SCAN+rVV10 single point with density of states (9 atoms, 10×10×10 k-mesh, 17×17×17 k-mesh for the density of states, spin-polarised): 7.8 min on 16 vCPUs (Intel Xeon)."]}}